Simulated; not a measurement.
{"formula": "Sc2FeZn3", "space_group": "R-3m", "property": "magnetic moments under pressure", "method": {"name": "r²SCAN, from cells of slightly less and more volume with the shape and atoms relaxed, at 0 K", "program": "dft", "known_error": "In our tests of r²SCAN on three strongly magnetic metals, the net moment's fall with pressure was within 12% of the measured one in two of them, but three times too small in YFe₂, and in 29 crystals whose d ln m/d ln V was 1 or more, another meta-GGA found no magnetic order in half, and typically differed by a factor of two in the rest."}, "notes": ["The remaining notes are on the crystal's structure and ground state.", "r²SCAN puts the magnetic metals Cr, Fe and Co too low in energy beside many of their compounds, so one that has been made can seem unstable, most of all where that element is among its competing phases.", "r²SCAN can give a metal moments that are too large, or that the real one lacks, and can choose the wrong order."], "structure": {"cell": {"a": 5.152, "c": 12.692}, "sites": [["Sc", "6c", 0, 0, 0.3731], ["Fe", "3a", 0, 0, 0], ["Zn", "9d", 0.5, 0, 0.5]], "relaxed_in": "r²SCAN", "starting_structure": "a calculated one from the Alexandria database"}, "values": {"log_moment_slope_with_log_volume": 0.57, "hydrostatic_bulk_modulus_GPa": 93.8}, "ground_state": {"method": "r²SCAN", "program": "dft", "energy_above_hull_meV_per_atom": 66, "magnetic_order": "ferromagnetic"}, "notes_on_the_results": {"notes": ["With 2% less and more volume (steps of 0.02 in ln V), and the shape and atoms relaxed, in the same magnetic order, the pressure changes by +1.95 and −1.80 GPa, which is a bulk modulus of 93.8 GPa. Each 1% of volume changes a by 0.35% and c by 0.30%.", "The integral of the spin density's size, which is 0.67 μB per atom, changes by −1.15% when squeezed and by +1.12% when stretched, so d ln m/d ln V is 0.57. The net moment changes by −0.060 and +0.053 μB per formula unit."]}, "run_times": {"this_property": ["r²SCAN relaxation in a fixed cell, 5 runs (6 atoms, 1,024 k-points, spin-polarised): from 12 s to 32 s (both of those: 3 steps) on 16 vCPUs, summing to 97 s."]}}